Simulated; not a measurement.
{"formula": "Mg2Ga5", "space_group": "I4/mmm", "property": "electric field gradients and quadrupole couplings", "method": {"name": "r²SCAN", "program": "dft", "known_error": "In our tests on 74 crystals, 83 quadrupole couplings of various elements lay typically 10% from the measured ones, and within 25% four times in five, though small ones can be far off."}, "notes": ["The gradients are for atoms at rest. Vzz is the tensor's principal value of largest size. A coupling is the size of eQVzz/h, for the isotope's tabulated quadrupole moment Q (Stone, IAEA, INDC(NDS)-0833, 2021). A site's number counts its element's sites in the structure's order."], "caution": "Some of these results are doubtful; see the notes after them.", "structure": {"cell": {"a": 8.568, "c": 7.067}, "sites": [["Mg", "8h", 0.2008, 0.2008, 0], ["Ga", "4e", 0, 0, 0.2055], ["Ga", "16n", 0, 0.2985, 0.3181]], "relaxed_in": "r²SCAN", "starting_structure": "a calculated one from the Materials Project"}, "values": {"sites": {"Mg": {"Vzz_1e21_V_per_m2": -0.18, "asymmetry": 0.29, "isotope": "25Mg", "quadrupole_coupling_size_MHz": 0.886, "highest_NQR_line_MHz": 0.261}, "Ga1": {"Vzz_1e21_V_per_m2": 3.8, "asymmetry": 0.0, "Vzz_axis": "along c (towards a neighbouring Ga)", "isotope": "69Ga", "quadrupole_coupling_size_MHz": 15.7, "highest_NQR_line_MHz": 7.86}, "Ga2": {"Vzz_1e21_V_per_m2": 4.88, "asymmetry": 0.56, "Vzz_axis": "towards a neighbouring Ga", "isotope": "69Ga", "quadrupole_coupling_size_MHz": 20.2, "highest_NQR_line_MHz": 10.6}}}, "ground_state": {"method": "r²SCAN", "program": "dft", "energy_above_hull_meV_per_atom": 0, "magnetic_order": "none"}, "notes_on_the_results": {"notes": ["By Löwdin's projections, Ga1's p orbital along the axis of Vzz holds 0.77 electrons, and the two across it 0.90 each on average; Ga2's p orbital along the axis of Vzz holds 0.66 electrons, and the two across it 0.88 each on average. These counts move charge from anions to cations, so they compare only between sites with like neighbours, and to about 0.03 electron. In our tests such counts followed large changes of a gradient, but not always those of about 10%.", "At Mg, a coarser mesh of k-points may change the gradient by up to a quarter, or by 0.04 × 10²¹ V/m² where it is small."]}, "run_times": {"this_property": ["r²SCAN single point with electric field gradients (14 atoms, 9×9×9 k-mesh): 9 s on 16 vCPUs (AMD EPYC).", "r²SCAN single point with electric field gradients (14 atoms, 7×7×7 k-mesh): 18 s on 4 vCPUs (AMD EPYC).", "r²SCAN single point (14 atoms, 7×7×7 k-mesh): 22 s on 4 vCPUs (AMD EPYC).", "Together these used 5.1 vCPU-minutes."]}}